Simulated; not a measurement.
{"formula": "La3Cu3Sb4", "space_group": "I-43d", "property": "core-level shift in X-ray photoemission", "of": {"line": "Sb 3d", "reference": "antimony, in space group 166"}, "method": {"name": "r²SCAN without spin–orbit coupling, with a core electron taken out of one atom in a supercell of 40 atoms, and the valence electrons relaxed (ΔSCF). Our own script subtracts the reference crystal's result", "program": "VASP 6.6.1, with our DFT code and pydefect 0.10.1 for a charged supercell's images", "known_error": "In our tests on 31 lines of mostly covalent crystals with a gap and no oxygen or halogen, it missed the measured shifts by 0.3 eV on average, usually too high, and by about 0.9 in diamond, AlN and ZnS, while in ionic oxides most shifts were about 1 eV too high."}, "notes": ["The hole leaves the supercell charged. The screening part includes a correction of +0.10 eV for its periodic images, with the electrons' permittivity of 21.7 that our DFT code gives in r²SCAN.", "Counted from the valence band's top, as the known error's measurements of such crystals are too, a shift tells as much of that top as of the atom's charge. Counted from the Fermi level, as most spectra are, the line would lie higher by up to that top's real distance from the conduction band. The top is r²SCAN's, whose error differs between kinds of state, so a small shift between two crystals with unlike tops may be the functional's.", "If the valence band's top is mainly of the p states of Sb, spin–orbit coupling would raise it, and the shift with it, by tenths of an eV.", "A positive shift is a higher binding energy than the reference's. The initial-state part is from the level's depth in the ground state, and the screening part is positive where the hole is screened less well than in the reference. Satellites, vibrations and surfaces are left out.", "The level's depth is from the crystal's own cell, and the screening part from two runs of the supercell with the same settings, with the hole and without. There the hole's atom is a species of its own, and the others may have softer PAW files.", "The reference was calculated at its measured structure."], "caution": "The crystal's structure or ground state is in some doubt; see the notes after the results.", "structure": {"cell": {"a": 9.888}, "sites": [["La", "12a", 0.375, 0, 0.25], ["Cu", "12b", 0.875, 0, 0.25], ["Sb", "16c", 0.0779, 0.0779, 0.0779]], "relaxed_in": "r²SCAN", "starting_structure": "a calculated one from the Materials Project"}, "values": {"binding_energy_from_the_valence_band_top_eV": 527.23, "binding_energy_shift_eV": -0.97, "initial_state_part_eV": -1.24, "screening_part_eV": 0.26, "counted_from": "the valence band's top", "reference_counted_from": "the Fermi level"}, "ground_state": {"method": "r²SCAN", "program": "our DFT code", "energy_above_hull_meV_per_atom": 0, "magnetic_order": "none"}, "notes_on_the_results": {"notes": ["The remaining notes are on the crystal's structure and ground state.", "The ground state's band edges weren't searched for again with spin–orbit coupling, so its gap with that may be too wide.", "In r²SCAN, a gap as narrow as this crystal's is often half the real one, or less."]}, "run_times": {"this_property": ["Our DFT code, r²SCAN DFPT permittivity and Born charges with their ground state (20 atoms, 4×4×4 k-mesh, 5×5×5 k-mesh for the density and further k-points of its own for the field's response): 81 s on 16 vCPUs (AMD EPYC).", "pydefect, image-charge correction: 2 s on 4 vCPUs (AMD EPYC).", "Its runs, timed or not, include those on its reference."]}}